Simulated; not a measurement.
{"series": "A surface atom desorbs with its end groups (the earlier steps: 2 × HF on one cation; what leaves with it: F₂)", "what_changes": "the surface and its site", "about": "These values are gathered from the members' own records, and the series may have further members that aren't given here. A pair of members is compared in the methods that have both. The methods disagree on it if two put it in opposite orders, each by more than any stated margin, and it's otherwise too close to tell if one is within that margin. Signs are counted likewise. A percentage is null where the mean size is within the margin. Agreement between methods doesn't show that they're right.", "quantities": [{"quantity": "the largest rise on the whole way from the reactants to the products, any desorption included, in eV", "methods_and_checks": ["Plane-wave PAW DFT on slabs in the DFT code, with no zero-point terms. A learned potential proposed the structures, r²SCAN+rVV10 converged them, and any other method is a single point on those. This sort of step hasn't been checked against measurements. Where 17 saddles from the same search were set against experiments, mostly for small molecules on silicon and metals, r²SCAN+rVV10's energy from the gas was off by 0.38 eV on average (70% of their mean size), and too low in 16. RPBE has no dispersion term, so can put a state that dispersion binds, as it does a large adsorbed molecule, far too high. The methods' agreement is therefore also counted without it."], "members": [{"member": "bare amorphous InGaZnO₄; Zn", "note": "Its own record lists a doubt. It's at Zn62, which its earlier steps chose, so other members may be at other sites of the glass.", "r²SCAN+rVV10": 3.05, "HSE06-D3(BJ)": 2.82, "rev-vdW-DF2": 2.36, "RPBE": 1.42, "ωB97M-V": 2.99}, {"member": "bare zinc-blende ZnS(110); Zn", "note": "No saddle was found.", "r²SCAN+rVV10": 1.67, "HSE06-D3(BJ)": 1.63, "rev-vdW-DF2": 1.23, "RPBE": 0.48, "ωB97M-V": 1.55}], "agreement": {"margin": 0.03, "all methods but RPBE": {"on_each_member's_sign": {"agree": 2, "disagree": 0}, "on_each_pair's_order": {"agree": 1, "disagree": 0}}, "all methods": {"on_each_member's_sign": {"agree": 2, "disagree": 0}, "on_each_pair's_order": {"agree": 1, "disagree": 0}}, "HSE06-D3(BJ) against r²SCAN+rVV10": {"on_each_member's_sign": {"agree": 2, "disagree": 0}, "on_each_pair's_order": {"agree": 1, "disagree": 0}, "mean_difference": -0.135, "mean_absolute_difference_as_percent_of_the_mean_size": 5.7, "mean_absolute_difference_in_changes_between_members_as_percent_of_their_mean_size": 13.8}, "rev-vdW-DF2 against r²SCAN+rVV10": {"on_each_member's_sign": {"agree": 2, "disagree": 0}, "on_each_pair's_order": {"agree": 1, "disagree": 0}, "mean_difference": -0.565, "mean_absolute_difference_as_percent_of_the_mean_size": 23.9, "mean_absolute_difference_in_changes_between_members_as_percent_of_their_mean_size": 18.1}, "ωB97M-V against r²SCAN+rVV10": {"on_each_member's_sign": {"agree": 2, "disagree": 0}, "on_each_pair's_order": {"agree": 1, "disagree": 0}, "mean_difference": -0.09, "mean_absolute_difference_as_percent_of_the_mean_size": 3.8, "mean_absolute_difference_in_changes_between_members_as_percent_of_their_mean_size": 4.3}, "RPBE against r²SCAN+rVV10": {"on_each_member's_sign": {"agree": 2, "disagree": 0}, "on_each_pair's_order": {"agree": 1, "disagree": 0}, "mean_difference": -1.41, "mean_absolute_difference_as_percent_of_the_mean_size": 59.7, "mean_absolute_difference_in_changes_between_members_as_percent_of_their_mean_size": 31.9}}}, {"quantity": "the reaction energy, in eV", "methods_and_checks": ["Plane-wave PAW DFT on slabs in the DFT code, with no zero-point terms. A learned potential proposed the structures, r²SCAN+rVV10 converged them, and any other method is a single point on those. This sort of step hasn't been checked against measurements. Where 17 saddles from the same search were set against experiments, mostly for small molecules on silicon and metals, r²SCAN+rVV10's energy from the gas was off by 0.38 eV on average (70% of their mean size), and too low in 16. RPBE has no dispersion term, so can put a state that dispersion binds, as it does a large adsorbed molecule, far too high. The methods' agreement is therefore also counted without it."], "members": [{"member": "bare amorphous InGaZnO₄; Zn", "note": "Its own record lists a doubt. It's at Zn62, which its earlier steps chose, so other members may be at other sites of the glass.", "r²SCAN+rVV10": 3.05, "HSE06-D3(BJ)": 2.82, "rev-vdW-DF2": 2.36, "RPBE": 1.42, "ωB97M-V": 2.99}, {"member": "bare zinc-blende ZnS(110); Zn", "r²SCAN+rVV10": 1.67, "HSE06-D3(BJ)": 1.63, "rev-vdW-DF2": 1.23, "RPBE": 0.48, "ωB97M-V": 1.55}], "agreement": {"margin": 0.03, "all methods but RPBE": {"on_each_member's_sign": {"agree": 2, "disagree": 0}, "on_each_pair's_order": {"agree": 1, "disagree": 0}}, "all methods": {"on_each_member's_sign": {"agree": 2, "disagree": 0}, "on_each_pair's_order": {"agree": 1, "disagree": 0}}, "HSE06-D3(BJ) against r²SCAN+rVV10": {"on_each_member's_sign": {"agree": 2, "disagree": 0}, "on_each_pair's_order": {"agree": 1, "disagree": 0}, "mean_difference": -0.135, "mean_absolute_difference_as_percent_of_the_mean_size": 5.7, "mean_absolute_difference_in_changes_between_members_as_percent_of_their_mean_size": 13.8}, "rev-vdW-DF2 against r²SCAN+rVV10": {"on_each_member's_sign": {"agree": 2, "disagree": 0}, "on_each_pair's_order": {"agree": 1, "disagree": 0}, "mean_difference": -0.565, "mean_absolute_difference_as_percent_of_the_mean_size": 23.9, "mean_absolute_difference_in_changes_between_members_as_percent_of_their_mean_size": 18.1}, "ωB97M-V against r²SCAN+rVV10": {"on_each_member's_sign": {"agree": 2, "disagree": 0}, "on_each_pair's_order": {"agree": 1, "disagree": 0}, "mean_difference": -0.09, "mean_absolute_difference_as_percent_of_the_mean_size": 3.8, "mean_absolute_difference_in_changes_between_members_as_percent_of_their_mean_size": 4.3}, "RPBE against r²SCAN+rVV10": {"on_each_member's_sign": {"agree": 2, "disagree": 0}, "on_each_pair's_order": {"agree": 1, "disagree": 0}, "mean_difference": -1.41, "mean_absolute_difference_as_percent_of_the_mean_size": 59.7, "mean_absolute_difference_in_changes_between_members_as_percent_of_their_mean_size": 31.9}}}]}